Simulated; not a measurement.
{"formula": "La2ZnPtO6", "space_group": "P2_1/c", "property": "point defect", "of": {"defect": "O vacancy", "site": ["O", "4e", 0.3462, 0.2106, 0.0475]}, "method": {"name": "DD-RSH-CAM supercell at one k-point, with the atoms held where r²SCAN left them after a search in PBEsol, and corrected for its size", "program": "VASP 6.6.1, with our DFT code for the band gap and the permittivities, and pydefect 0.10.1 for the correction", "known_error": "Seven anion vacancies' levels were 0.2 eV from measured ones on average."}, "notes": ["The remaining notes are on the crystal's structure and ground state.", "The gap of an oxide of Zn, Cd, In or tetravalent Sn in r²SCAN is often half the real one."], "caution": "Some of these results are doubtful; see the notes after them.", "structure": {"cell": {"a": 5.591, "b": 5.7, "c": 9.703, "beta": 125.19}, "sites": [["La", "4e", 0.2607, 0.0494, 0.7495], ["Zn", "2a", 0, 0, 0], ["Pt", "2d", 0.5, 0, 0.5], ["O", "4e", 0.1648, 0.0213, 0.2525], ["O", "4e", 0.2553, 0.7037, 0.0464], ["O", "4e", 0.3462, 0.2106, 0.0475]], "relaxed_in": "r²SCAN", "starting_structure": "a calculated one from the Open Quantum Materials Database"}, "values": {"host_band_gap_eV": 4.26, "stable_charges": [2, 1, 0], "further_charges_may_be_stable": true, "transition_levels": [{"charges": "+2/+1", "above_valence_band_eV": 0.87, "below_conduction_band_eV": 3.4}, {"charges": "+1/0", "above_valence_band_eV": 1.67, "below_conduction_band_eV": 2.59}]}, "ground_state": {"method": "r²SCAN", "program": "our DFT code", "energy_above_hull_meV_per_atom": 0, "magnetic_order": "none"}, "notes_on_the_results": {"notes": ["Charges from +2 to 0 were calculated, in a supercell of 80 atoms whose images lie 11.2 Å apart. There, at one mean-value k-point, away from Γ, VASP relaxed eight defect structures with PBEsol, and then, with r²SCAN, the best at each charge that the defect held. A relaxation stops, often at its first step in the second functional, once it is predicted to gain under 4 meV more in the first or 8 meV in the second, and that gain is counted. One that runs out of steps may have up to 50 meV left. The size correction (after Kumagai and Oba) uses a static permittivity of 20 to 21 by axis. Of three sites it is on the one that is lowest at a charge of +2, by 0.05 and 0.06 eV in PBEsol. Its other charges were started only there, and on another site its levels may differ.", "VASP then ran DD-RSH-CAM on three of the defect's structures and on the perfect cell, with the atoms held. Those are the states that were stable in r²SCAN or might become so, and the hybrid hasn't tested any other charge. The valence-band top is the perfect cell's highest level, moved by r²SCAN's step from its k-point to the true top, and the gap of 4.3 eV is DD-RSH-CAM's by our DFT code. These values leave out spin–orbit coupling, which narrows the ground state's gap by 0.10 eV. DD-RSH-CAM's share of exact exchange falls from 100% at short range to 17% at long range, which is the inverse of the crystal's electronic permittivity, and is half way between at 0.3 Å. Where a band edge is made of d levels whose shell isn't full, DD-RSH-CAM's gap can be far too wide: by 1 to 3 eV in the monoxides from MnO to NiO (Liu et al., 2020, J. Phys.: Condens. Matter 32, 015502). In our tests it is 0.7 eV too wide in TiO₂, whose shell is empty, and in LiCoO₂, whose cobalt has no moment, it is 6.5 eV where HSE06 gives 4.2.", "As the Fermi level rises through the gap, the defect's charge goes from +2 to +1, then 0. (+2/+1) lies 0.87 eV above the valence-band top and 3.40 eV below the conduction-band bottom. (+1/0) lies 1.67 eV above the valence-band top and 2.59 eV below the conduction-band bottom. No negative state was found to be stable in the gap.", "Counting from the valence-band top, the study from r²SCAN's energies, in HSE06's gap of 3.3 eV, has (+2/+1) at 0.58 eV; (+1/0) at 1.13 eV. That puts (+2/+1) 2.77 eV and (+1/0) 2.22 eV below HSE06's conduction-band bottom.", "At a charge of +2, its nearest Pt (at first 2.03 Å away) moves about 0.05 Å outwards, its nearest Zn (at first 2.09 Å away) moves about 0.15 Å outwards, and its nearest La (at first 2.43 Å away) moves about 0.1 Å outwards. At a charge of +1, with one unpaired electron and 86% of the atoms' spin on one Pt and one O, its nearest Pt (at first 2.03 Å away) moves about 0.1 Å inwards, its nearest Zn (at first 2.09 Å away) moves about 0.15 Å outwards, and its nearest La (at first 2.43 Å away) moves about 0.1 Å outwards. At a charge of 0, its nearest Pt (at first 2.03 Å away) moves about 0.3 Å inwards, its nearest Zn (at first 2.09 Å away) moves about 0.1 Å outwards, and its nearest La (at first 2.43 Å away) moves by under 0.05 Å on average.", "At a charge of +2, DD-RSH-CAM leaves a force of 1.6 eV/Å, net of any in the perfect cell, on an atom, so that state might gain up to some tenths of an eV by relaxing.", "No run was made at a negative charge, since the search stops where PBEsol shows no level of the defect's own for more electrons, so such a state isn't ruled out."]}, "run_times": {"this_property": ["Our DFT code, r²SCAN DFPT permittivity and Born charges with their ground state (20 atoms, 75 k-points, further k-points of its own for the field's response): 26 s on 16 vCPUs (AMD EPYC).", "Our DFT code, RPA@r²SCAN dielectric matrix at one q-point with its ground state (20 atoms, 2 k-points, 1,054 empty bands, 150 eV screening cutoff): 22 s on 16 vCPUs (AMD EPYC).", "Our DFT code, DD-RSH-CAM single point (20 atoms, 32 k-points): 2.1 min on 16 vCPUs (AMD EPYC).", "Our DFT code, r²SCAN single point (20 atoms, 36 k-points): 14 s on 4 vCPUs (AMD EPYC).", "Our DFT code, HSE06 single point (20 atoms, 32 k-points): 90 s on 16 vCPUs (AMD EPYC).", "Our DFT code, r²SCAN single point with band energies (20 atoms, 72 k-points, bands at 4 k-points): 20 s on 4 vCPUs (AMD EPYC).", "Our DFT code, r²SCAN DFPT Γ-point phonons, permittivity and Born charges with their ground state (20 atoms, 75 k-points, further k-points of its own for the field's response): 84 s on 16 vCPUs (AMD EPYC).", "pydefect, finite-size charge corrections, 10 runs: 2 to 3 s each on 4 vCPUs (AMD EPYC), summing to 27 s.", "Its runs, timed or not, include those on the perfect crystal, and the semilocal search for the defect's structures."]}}